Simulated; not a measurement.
{"formula": "MgZrRhAl", "space_group": "F-43m", "property": "dielectric response", "method": {"name": "r²SCAN perturbation theory, at 0 K", "program": "dft"}, "notes": ["In our tests on crystals that have gaps under 1.5 eV and no Pb or Bi, the electronic permittivity was up to 40% off.", "The indices and the reflectance, at normal incidence, hold well below the gap and above the vibrations, and the polarisability is by Clausius and Mossotti's relation.", "The listed frequencies are harmonic, at Γ and transverse, with each degenerate set given once. Stability away from Γ wasn't calculated.", "The static permittivity is for a cell that keeps its shape, so it leaves out any part from a piezoelectric strain.", "The remaining notes are on the crystal's structure and ground state.", "In an intermetallic compound, boride, carbide or silicide of a transition metal, the gap in r²SCAN can be too wide as well as too narrow."], "caution": "Some of these results are doubtful; see the notes after them.", "structure": {"cell": {"a": 6.43}, "sites": [["Mg", "4a", 0, 0, 0], ["Zr", "4c", 0.25, 0.25, 0.25], ["Rh", "4b", 0.5, 0.5, 0.5], ["Al", "4d", 0.75, 0.75, 0.75]], "relaxed_in": "r²SCAN", "starting_structure": "a calculated one from the Open Quantum Materials Database"}, "values": {"static_permittivity": 39.0, "electronic_permittivity": 20.4, "ionic_permittivity": 18.5, "refractive_index": 4.52, "principal_refractive_indices": [4.519, 4.519, 4.519], "birefringence": 0.0, "reflectance_below_the_gap": 0.407, "electronic_polarisability_Å3_per_formula_unit": 13.7, "static_permittivity_tensor": [[39.0, 0, 0], [0, 39.0, 0], [0, 0, 39.0]], "electronic_permittivity_tensor": [[20.4, 0, 0], [0, 20.4, 0], [0, 0, 20.4]], "born_charges_e": [{"site": "Mg", "mean": 2.39}, {"site": "Zr", "mean": 1.92}, {"site": "Rh", "mean": -5.74}, {"site": "Al", "mean": 1.43}], "infrared_active_frequencies_cm-1": [160, 247, 337], "permittivity_that_each_adds": [18.1, 0.3, 0.15], "other_optical_frequencies_cm-1": [], "highest_polar_longitudinal_frequency_cm-1": 339}, "ground_state": {"method": "r²SCAN", "program": "dft", "energy_above_hull_meV_per_atom": 53, "magnetic_order": "none"}, "notes_on_the_results": {"notes": ["The k-mesh may be coarse for the vibrations. It wasn't refined further, since a small error in their forces would change the static permittivity by under 4%.", "The least direct gap is only 1.36 eV in r²SCAN, whose gaps are usually too narrow, so the electronic permittivity and the figures that grow with it may be too large. In our tests r²SCAN's ε∞ was 7% above measurement in GaAs, but 29% in Cu₂O, whose band edge has d states.", "Of the 18.5 that the ions add to the mean permittivity, 18.1 comes from the vibration at 160 cm⁻¹ (kinetic energy 56% Rh, 18% Zr and 17% Mg). The polar vibrations' mean frequency, weighted by what each adds and taken over inverse squares, is 161 cm⁻¹.", "The lowest optical vibration's kinetic energy is 56% Rh, 18% Zr and 17% Mg, and the highest one's 68% Mg and 23% Al."], "on_the_method": {"known_error": "In our tests against measurements, in r²SCAN, electronic permittivities over 5, in transition metals' compounds, were typically 16% too high (12 crystals), and static ones from 20 to 40 were 16% off (20, mostly measured at room temperature)."}}, "run_times": {"this_property": ["r²SCAN DFPT Γ-point phonons, permittivity and Born charges with their ground state (4 atoms, 7×7×7 k-mesh, further k-points of its own for the field's response): 13 s on 4 vCPUs (Intel Xeon)."]}}